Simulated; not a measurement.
{"formula": "Ca2(C2O4)Cl2·2H2O", "space_group": "C2/m", "property": "point defect", "of": {"defect": "F on O's site", "site": ["O", "4h", 0, 0.1895, 0.5]}, "method": {"name": "r²SCAN supercell at one k-point, searched from several starting structures in PBEsol, corrected for its size, and set against HSE06's band edges", "program": "VASP 6.6.1, with our DFT code for the band edges and the permittivity, and pydefect 0.10.1 for the correction"}, "notes": ["Charges from +1 to −1 were calculated, in a supercell of 64 atoms whose images lie 9.8 Å apart. There, at one mean-value k-point, away from Γ, VASP relaxed twelve defect structures with PBEsol, and then, with r²SCAN, the best at each charge that the defect held. A relaxation stops, often at its first step in the second functional, once it is predicted to gain under 4 meV more in the first or 8 meV in the second, and that gain is counted. One that runs out of steps may have up to 50 meV left. The size correction (after Kumagai and Oba) uses a static permittivity of 5.9 to 6.7 by axis. Of two sites it is on the one that is lowest at a charge of +1, by 0.20 eV in PBEsol. Its other charges were started only there, and on another site its levels may differ.", "The remaining notes are on the crystal's structure and ground state.", "The gap in r²SCAN is typically 20 to 30% too narrow, by our tests."], "caution": "Some of these results are doubtful; see the notes after them.", "structure": {"cell": {"a": 9.779, "b": 7.346, "c": 6.931, "beta": 130.84}, "sites": [["Ca", "4i", 0.1364, 0, 0.8866], ["H", "8j", 0.0903, 0.2722, 0.5282], ["C", "4g", 0, 0.3942, 0], ["O", "4h", 0, 0.1895, 0.5], ["O", "8j", 0.1108, 0.3178, 0.9916], ["Cl", "4i", 0.2362, 0, 0.3784]], "relaxed_in": "r²SCAN", "starting_structure": "a measured one from the Crystallography Open Database"}, "values": {"host_band_gap_eV": 5.26, "stable_charges": [1, -1], "transition_levels": [{"charges": "+1/-1", "above_valence_band_eV": 3.14, "below_conduction_band_eV": 2.12}], "formation_energy_with_fermi_level_at_valence_band_top_eV": {"+1": -0.44, "-1": 5.83}, "formation_energy_with_fermi_level_in_mid_gap_eV": 2.19, "growth_for_these_energies": {"chemical_potentials_from_elements_at_0_K_eV": {"F": -3.39, "O": -2.05}, "in_equilibrium_with": ["elemental C", "solid CO₂ from the Materials Project", "solid CaCO₃ from the Materials Project", "solid CaCl₂·4H₂O from the Materials Project", "solid CaCl₂·2H₂O (structure by analogy)", "solid CaClF from the Materials Project"]}}, "ground_state": {"method": "r²SCAN", "program": "our DFT code", "energy_above_hull_meV_per_atom": 2, "magnetic_order": "none"}, "notes_on_the_results": {"notes": ["Aligned by the mean electrostatic potential, HSE06's valence-band top lies 0.71 eV below r²SCAN's, and its conduction-band bottom 0.50 eV above r²SCAN's, whose gap is 4.06 eV with the supercell's settings. Unless it is said below, a deep level stays put while those edges move, so its depth changes by that edge's shift.", "The level (+1/−1) takes more than one electron at once (negative U), and there the charge 0 lies 1.24 eV higher.", "At a charge of +1, it has 2 H at 1.17 to 1.34 Å, where O had 2 H at 0.98 Å, and lies 0.3 Å off the site. At a charge of −1, it has 1 H at 2.05 Å and 2 Ca at 2.16 to 2.18 Å, where O had 2 H at 0.98 Å (of which 1 H is now 2.63 Å away), and lies 0.3 Å off the site, and one H atom has moved 1.9 Å away from the defect's site.", "By these energies the crystal can't form from Cl₂, H₂ and O₂ at 1000 K and 1 bar (−1.20 eV for Cl, −0.71 eV for H and −1.10 eV for O), so, of the growths that its competing phases allow, the one that needs the least of those gases is taken, whether or not it is the best. These energies put the crystal 2 meV per atom above its competing phases of other formulas, which is within the functional's error, so it is taken as level with them, which narrows the chemical potentials' range or fixes them.", "With the Fermi level at the valence-band top, the formation energy is 3.93 eV at a charge of 0. By these runs that charge is never stable.", "With the Fermi level less than 0.44 eV above the valence-band top its energy is below zero, so it would form until it had pushed the Fermi level back.", "Only the nearest neighbours are listed, so longer bonds may be left out. HSE06 often makes so wide a gap too narrow, by a few tenths of an eV or, in the widest, by over 2 eV, so levels may lie further from one edge or both than is given, and one just inside the true gap may be missed. The edges' error also passes into the formation energies of charged states, and of those with a shallow or localised carrier."], "on_the_method": {"known_error": "Twenty donors' levels were 0.15 eV from measured ones on average, but the seven deeper than 0.1 eV were 0.4 off and the worst 1.4; formation energies were 0.5 eV off for Schottky and Frenkel pairs, nearly all in halides, and a like calculation of neutral oxygen vacancies was 0.8 eV off."}}, "run_times": {"this_property": ["Our DFT code, r²SCAN single point (16 atoms, 45 k-points): 8 s on 4 vCPUs (AMD EPYC).", "Our DFT code, HSE06 single point with band energies (16 atoms, 3×3×3 k-mesh, bands at 5 k-points): 40 s on 16 vCPUs (AMD EPYC).", "Our DFT code, r²SCAN single point with band energies (16 atoms, 100 k-points, bands at 4 k-points): 12 s on 4 vCPUs (AMD EPYC).", "Our DFT code, r²SCAN DFPT Γ-point phonons, permittivity and Born charges with their ground state (16 atoms, 45 k-points, further k-points of its own for the field's response): 18 s on 16 vCPUs (AMD EPYC).", "pydefect, finite-size charge corrections, 11 runs: 2 to 3 s each on 4 vCPUs, summing to 23 s.", "Its runs, timed or not, include those on the perfect crystal, and any on an element, but not those behind its hull of competing phases."]}}